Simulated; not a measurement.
{"material": "amorphous Hf₀.₅La₀.₅O₁.₂₇N₀.₃₂ on In₂AsP", "family": "amorphous insulators on silicon, germanium and other cubic channels", "design": {"channel": "In2AsP", "host": "La", "guest": "Hf", "share": 0.5, "nitrogen": 0.2}, "what": "one periodic stack of amorphous Hf₀.₅La₀.₅O₁.₂₇N₀.₃₂ and In₂AsP(001), with two interfaces", "formula": "Hf27In48La27As20N19O78P20", "method": "A stack is periodic, with two abrupt interfaces on In₂AsP(001), and has no native oxide, interlayer, hydrogen or fixed charge. Both of the channel's faces end in In. The insulator has just enough extra anions to take the electrons of the faces' cut bonds. The channel is an unstrained, ordered cell of eight atoms, and not a random alloy. The insulator was melted and quenched between the faces by the learned potential PET-MAD, with every mass set to 25 u, under restraints that keep the channel whole, its back bonds free of anions, the anions apart and the film unpolarised. Then r²SCAN relaxed it for up to about eight steps at one k-point, with the channel's inner planes held, and lined up the two sides by the potentials at their atoms. The insulator's edges are medians over 6 cells of the glass alone, which PET-MAD quenched and r²SCAN relaxed. They are from PBE0 with 1/ε∞ of exact exchange, in one snapshot of PET-MAD's zero-point and 300 K vibrations. The channel's edges are HSE06's at r²SCAN's lattice, with the valence edge raised as spin–orbit coupling raises r²SCAN's. The code is our DFT code, but for the channel's lattice and spin–orbit shift and the glass's ε∞, which are VASP's.", "check_against_measurements": {"summary": "This method failed its check, against internal photoemission from one group on 12 channels and photoemission from seven groups on silicon. Between channels, a change in the insulator's conduction edge over the channel's valence edge was 0.68 eV off (root mean square), where 0.5 was allowed and predicting no change gives 0.70. A change of insulator was 0.69 eV off for electrons, against 0.64, and 0.87 for holes, against 0.92. Without silica, both were about twice as far off as predicting no change. Against internal photoemission, the conduction edges of insulators other than silica lay 0.5 eV too low on silicon, on average, and 0.5 eV too high on germanium. Barriers for holes were 0.7 eV too high on average, and Al₂O₃'s and HfO₂'s on silicon 0.9 to 2.3 eV too high. Nine of the alloy channels weren't compared, SiGe among them. The channel's gap, which the barrier for electrons subtracts, is unchecked, as are the density, the permittivity and the bonds.", "properties": {}}, "caveats": ["The potential feels no long-range field, and it sets where the ions near the interface end up, and so the interface's dipole. Melting eight pairs again in r²SCAN moved their mean barriers by up to 0.7 eV, and the standard errors leave that out.", "A stack has a gap if r²SCAN gives it over 0.3 eV at its one k-point. The others are averaged in, and the mean is unsound if they are the majority.", "By our own rule, a cell is partly crystallised if its cations' strongest Bragg peak is over half a perfect crystal's. Glassy ones have 0.15 to 0.4 of it, and some lie between.", "The hybrid's gaps of these glasses can miss those of real films by about 2 eV either way. Silica's is 9.9 eV against a measured 8.9 (Afanas'ev and Stesmans, 2000)."], "this_stack": {"electron_barrier_ev": 2.605, "hole_barrier_ev": 1.078, "r2scan_gap_at_one_k_point_ev": 1.451}, "mean_of_all_stacks": {"electron_barrier_ev": 2.734, "hole_barrier_ev": 0.947, "percent_with_a_gap": 100.0}, "partly_crystallised": false, "strongest_bragg_peak_of_the_cations": 0.256, "mean_atom_of_the_channel_faces": {"bonds_to_insulator_anions": 2.25, "bonds_to_insulator_cations": 0.125, "bonds_along_the_face": 0.0, "share_with_under_four_bonds": 0.062}, "largest_force_left_ev_angstrom": 0.125, "quench_ps": 13.8, "structure_from_learned_potential": {"lattice_angstrom": [[12.012, 0.0, 0.0], [0.0, 12.012, 0.0], [0.0, 0.0, 33.331]], "sites_fractional": [["In", 0.9519, 0.9655, 0.4423], ["In", 0.2502, 0.2944, 0.4599], ["In", 0.9838, 0.4916, 0.4452], ["In", 0.2416, 0.7851, 0.4606], ["In", 0.514, 0.9748, 0.4441], ["In", 0.7636, 0.2829, 0.4477], ["In", 0.4625, 0.5478, 0.4603], ["In", 0.7439, 0.7612, 0.4615], ["P", 0.1287, 0.3787, 0.4057], ["As", 0.3813, 0.1367, 0.4143], ["P", 0.1198, 0.8832, 0.4075], ["As", 0.3525, 0.6503, 0.4046], ["P", 0.6121, 0.3962, 0.411], ["As", 0.8721, 0.1349, 0.4037], ["P", 0.638, 0.8609, 0.4014], ["As", 0.8662, 0.6368, 0.4074], ["In", 0.0093, 0.2508, 0.3594], ["In", 0.2513, 0.0097, 0.3632], ["In", 0.0045, 0.7487, 0.3607], ["In", 0.2487, 0.5042, 0.3598], ["In", 0.5098, 0.2567, 0.3637], ["In", 0.7472, 0.0029, 0.3585], ["In", 0.5021, 0.7466, 0.3588], ["In", 0.7419, 0.5025, 0.3621], ["P", 0.125, 0.125, 0.3153], ["As", 0.375, 0.375, 0.3153], ["P", 0.125, 0.625, 0.3153], ["As", 0.375, 0.875, 0.3153], ["P", 0.625, 0.125, 0.3153], ["As", 0.875, 0.375, 0.3153], ["P", 0.625, 0.625, 0.3153], ["As", 0.875, 0.875, 0.3153], ["In", 0.004, 0.0, 0.2703], ["In", 0.246, 0.25, 0.2703], ["In", 0.004, 0.5, 0.2703], ["In", 0.246, 0.75, 0.2703], ["In", 0.504, 0.0, 0.2703], ["In", 0.746, 0.25, 0.2703], ["In", 0.504, 0.5, 0.2703], ["In", 0.746, 0.75, 0.2703], ["P", 0.125, 0.375, 0.2252], ["As", 0.375, 0.125, 0.2252], ["P", 0.125, 0.875, 0.2252], ["As", 0.375, 0.625, 0.2252], ["P", 0.625, 0.375, 0.2252], ["As", 0.875, 0.125, 0.2252], ["P", 0.625, 0.875, 0.2252], ["As", 0.875, 0.625, 0.2252], ["In", 0.004, 0.25, 0.1802], ["In", 0.246, 0.0, 0.1802], ["In", 0.004, 0.75, 0.1802], ["In", 0.246, 0.5, 0.1802], ["In", 0.504, 0.25, 0.1802], ["In", 0.746, 0.0, 0.1802], ["In", 0.504, 0.75, 0.1802], ["In", 0.746, 0.5, 0.1802], ["P", 0.125, 0.125, 0.1351], ["As", 0.375, 0.375, 0.1351], ["P", 0.125, 0.625, 0.1351], ["As", 0.375, 0.875, 0.1351], ["P", 0.625, 0.125, 0.1351], ["As", 0.875, 0.375, 0.1351], ["P", 0.625, 0.625, 0.1351], ["As", 0.875, 0.875, 0.1351], ["In", 0.0038, 0.0017, 0.0911], ["In", 0.2486, 0.2474, 0.0886], ["In", 0.0109, 0.4962, 0.0898], ["In", 0.2506, 0.7444, 0.0887], ["In", 0.5096, 0.9942, 0.0886], ["In", 0.7521, 0.2425, 0.0926], ["In", 0.4942, 0.5085, 0.0888], ["In", 0.745, 0.7516, 0.0896], ["P", 0.1378, 0.3854, 0.0412], ["As", 0.3778, 0.114, 0.0435], ["P", 0.1271, 0.8777, 0.0466], ["As", 0.3743, 0.6313, 0.0367], ["P", 0.6249, 0.3663, 0.0522], ["As", 0.8783, 0.1261, 0.0417], ["P", 0.6304, 0.8718, 0.0388], ["As", 0.8892, 0.6347, 0.0454], ["In", 0.0399, 0.235, 0.0034], ["In", 0.2416, 0.9952, 0.9982], ["In", 0.0002, 0.778, 0.9986], ["In", 0.2748, 0.4855, 0.985], ["In", 0.4905, 0.2689, 0.0052], ["In", 0.7743, 0.9762, 0.9955], ["In", 0.5236, 0.7409, 0.9884], ["In", 0.7366, 0.5089, 0.0172], ["N", 0.3382, 0.3036, 0.7811], ["O", 0.0057, 0.5054, 0.8634], ["O", 0.967, 0.2352, 0.9454], ["O", 0.7761, 0.4473, 0.803], ["O", 0.6078, 0.0381, 0.6854], ["La", 0.2777, 0.7737, 0.8011], ["La", 0.4627, 0.5094, 0.8528], ["N", 0.8728, 0.3399, 0.7278], ["O", 0.686, 0.4753, 0.8779], ["Hf", 0.7021, 0.3383, 0.8441], ["O", 0.5471, 0.7045, 0.5673], ["O", 0.8299, 0.6371, 0.9111], ["O", 0.2316, 0.2119, 0.5972], ["La", 0.9815, 0.5311, 0.9335], ["O", 0.4151, 0.785, 0.9415], ["O", 0.9232, 0.8287, 0.6008], ["Hf", 0.961, 0.8625, 0.7345], ["O", 0.692, 0.2334, 0.8933], ["La", 0.5013, 0.902, 0.631], ["O", 0.117, 0.3089, 0.8385], ["O", 0.3289, 0.2615, 0.6765], ["N", 0.983, 0.0191, 0.8461], ["O", 0.3811, 0.4337, 0.7197], ["La", 0.2802, 0.2646, 0.9272], ["N", 0.1856, 0.4764, 0.9253], ["La", 0.0508, 0.0531, 0.9188], ["O", 0.2114, 0.9265, 0.9409], ["La", 0.5528, 0.6831, 0.721], ["La", 0.9727, 0.1401, 0.7135], ["La", 0.9695, 0.3637, 0.7947], ["La", 0.3486, 0.9848, 0.8823], ["O", 0.0636, 0.6577, 0.5934], ["Hf", 0.2405, 0.3013, 0.7282], ["O", 0.488, 0.2151, 0.5449], ["O", 0.6323, 0.4118, 0.727], ["Hf", 0.1724, 0.4534, 0.8635], ["Hf", 0.2906, 0.5101, 0.773], ["O", 0.331, 0.358, 0.8665], ["O", 0.7082, 0.642, 0.7491], ["O", 0.1451, 0.8948, 0.6343], ["N", 0.1542, 0.744, 0.5141], ["O", 0.8174, 0.2325, 0.8229], ["O", 0.753, 0.291, 0.5753], ["O", 0.3873, 0.7445, 0.6378], ["O", 0.297, 0.6165, 0.5739], ["Hf", 0.4997, 0.3599, 0.7629], ["O", 0.7858, 0.4539, 0.958], ["O", 0.1736, 0.8483, 0.8585], ["O", 0.966, 0.4389, 0.6136], ["La", 0.2231, 0.8156, 0.5787], ["O", 0.5237, 0.5453, 0.6579], ["O", 0.3685, 0.6688, 0.5], ["O", 0.397, 0.7924, 0.8581], ["La", 0.368, 0.0546, 0.5218], ["N", 0.6118, 0.8744, 0.751], ["O", 0.8882, 0.3753, 0.4765], ["O", 0.0513, 0.5454, 0.5002], ["La", 0.2373, 0.7404, 0.9175], ["O", 0.5515, 0.4904, 0.5777], ["Hf", 0.4395, 0.3888, 0.6656], ["La", 0.1569, 0.509, 0.6193], ["O", 0.364, 0.9821, 0.6719], ["La", 0.4578, 0.0213, 0.739], ["Hf", 0.0756, 0.5832, 0.7337], ["Hf", 0.6615, 0.5843, 0.5383], ["N", 0.2314, 0.2113, 0.514], ["O", 0.5265, 0.6134, 0.9033], ["Hf", 0.1258, 0.1493, 0.5587], ["N", 0.1446, 0.4286, 0.7532], ["La", 0.6889, 0.2204, 0.6994], ["La", 0.7805, 0.2565, 0.9553], ["O", 0.65, 0.4337, 0.5105], ["O", 0.8464, 0.0549, 0.6532], ["La", 0.2235, 0.8241, 0.6964], ["Hf", 0.639, 0.2796, 0.5328], ["Hf", 0.9496, 0.3829, 0.6732], ["N", 0.0506, 0.9678, 0.6998], ["O", 0.1645, 0.4419, 0.5552], ["O", 0.196, 0.1112, 0.8832], ["O", 0.4658, 0.5304, 0.783], ["O", 0.7685, 0.0524, 0.5694], ["Hf", 0.5913, 0.1092, 0.9135], ["Hf", 0.9736, 0.9408, 0.6415], ["La", 0.7017, 0.4376, 0.6249], ["Hf", 0.7136, 0.9224, 0.7039], ["N", 0.8333, 0.9981, 0.7499], ["O", 0.6217, 0.8061, 0.6709], ["Hf", 0.7174, 0.8544, 0.7985], ["La", 0.9503, 0.4144, 0.5434], ["N", 0.7025, 0.172, 0.4927], ["La", 0.9106, 0.6653, 0.6417], ["Hf", 0.2172, 0.5798, 0.5197], ["O", 0.9375, 0.5605, 0.7671], ["Hf", 0.7797, 0.4887, 0.7397], ["O", 0.1968, 0.001, 0.5508], ["O", 0.0962, 0.8501, 0.7761], ["O", 0.3502, 0.866, 0.7471], ["N", 0.2633, 0.5666, 0.8312], ["N", 0.8519, 0.9019, 0.4876], ["La", 0.2154, 0.1066, 0.657], ["La", 0.1584, 0.133, 0.8121], ["Hf", 0.4083, 0.233, 0.8363], ["O", 0.6158, 0.5896, 0.9842], ["La", 0.9595, 0.7432, 0.5353], ["O", 0.0243, 0.0831, 0.6109], ["La", 0.8406, 0.6206, 0.8357], ["O", 0.9922, 0.1683, 0.7804], ["O", 0.08, 0.6875, 0.9549], ["O", 0.858, 0.8383, 0.6839], ["O", 0.8344, 0.2746, 0.6476], ["Hf", 0.7337, 0.0146, 0.513], ["N", 0.385, 0.3596, 0.9711], ["O", 0.5393, 0.2065, 0.7419], ["N", 0.6712, 0.7579, 0.8475], ["O", 0.9716, 0.2231, 0.5569], ["O", 0.8802, 0.8017, 0.7923], ["N", 0.5875, 0.9304, 0.5034], ["O", 0.943, 0.7703, 0.8693], ["O", 0.7971, 0.6611, 0.5108], ["O", 0.908, 0.8923, 0.9659], ["La", 0.3421, 0.3427, 0.5563], ["Hf", 0.4829, 0.7926, 0.5182], ["La", 0.7956, 0.8611, 0.9019], ["O", 0.192, 0.1461, 0.7352], ["O", 0.5866, 0.6712, 0.4876], ["O", 0.048, 0.526, 0.6788], ["O", 0.5739, 0.3035, 0.6516], ["O", 0.74, 0.9847, 0.8339], ["N", 0.5473, 0.3246, 0.8224], ["Hf", 0.861, 0.1607, 0.601], ["O", 0.3602, 0.0767, 0.817], ["O", 0.8162, 0.5182, 0.6785], ["Hf", 0.8611, 0.0788, 0.8078], ["O", 0.4079, 0.89, 0.5627], ["O", 0.5515, 0.9502, 0.8984], ["Hf", 0.4467, 0.605, 0.6063], ["O", 0.0847, 0.2822, 0.6793], ["O", 0.1583, 0.136, 0.974], ["Hf", 0.6822, 0.5809, 0.9274], ["O", 0.7773, 0.5727, 0.5828], ["O", 0.5975, 0.1734, 0.9685], ["O", 0.3538, 0.4512, 0.6202], ["O", 0.3254, 0.4493, 0.4901], ["Hf", 0.5392, 0.7804, 0.8892], ["O", 0.7543, 0.0427, 0.9373], ["N", 0.2352, 0.6481, 0.744], ["O", 0.6562, 0.762, 0.937], ["N", 0.4391, 0.1597, 0.8937], ["O", 0.0368, 0.7312, 0.7045], ["Hf", 0.0235, 0.8622, 0.8316], ["O", 0.3764, 0.8912, 0.4776]]}, "structure_after_r2scan": {"lattice_angstrom": [[12.012, 0.0, 0.0], [0.0, 12.012, 0.0], [0.0, 0.0, 33.331]], "sites_fractional": [["In", 0.9551, 0.971, 0.4438], ["In", 0.2405, 0.2862, 0.4598], ["In", 0.9735, 0.4903, 0.4459], ["In", 0.2341, 0.7834, 0.463], ["In", 0.5114, 0.9697, 0.4446], ["In", 0.7505, 0.2811, 0.4487], ["In", 0.4475, 0.5424, 0.4592], ["In", 0.727, 0.7797, 0.4652], ["P", 0.1222, 0.3784, 0.406], ["As", 0.3806, 0.1347, 0.4147], ["P", 0.1182, 0.8832, 0.4077], ["As", 0.3441, 0.6509, 0.4038], ["P", 0.606, 0.3964, 0.41], ["As", 0.8676, 0.1366, 0.4045], ["P", 0.6344, 0.861, 0.3997], ["As", 0.8594, 0.6416, 0.4096], ["In", 0.0063, 0.2488, 0.36], ["In", 0.251, 0.0087, 0.3641], ["In", 0.0011, 0.7451, 0.3622], ["In", 0.2461, 0.5011, 0.3602], ["In", 0.5088, 0.2552, 0.3639], ["In", 0.7476, 0.0033, 0.359], ["In", 0.4984, 0.7419, 0.3592], ["In", 0.742, 0.5034, 0.3635], ["P", 0.125, 0.125, 0.3153], ["As", 0.375, 0.375, 0.3153], ["P", 0.125, 0.625, 0.3153], ["As", 0.375, 0.875, 0.3153], ["P", 0.625, 0.125, 0.3153], ["As", 0.875, 0.375, 0.3153], ["P", 0.625, 0.625, 0.3153], ["As", 0.875, 0.875, 0.3153], ["In", 0.004, 0.0, 0.2703], ["In", 0.246, 0.25, 0.2703], ["In", 0.004, 0.5, 0.2703], ["In", 0.246, 0.75, 0.2703], ["In", 0.504, 0.0, 0.2703], ["In", 0.746, 0.25, 0.2703], ["In", 0.504, 0.5, 0.2703], ["In", 0.746, 0.75, 0.2703], ["P", 0.125, 0.375, 0.2252], ["As", 0.375, 0.125, 0.2252], ["P", 0.125, 0.875, 0.2252], ["As", 0.375, 0.625, 0.2252], ["P", 0.625, 0.375, 0.2252], ["As", 0.875, 0.125, 0.2252], ["P", 0.625, 0.875, 0.2252], ["As", 0.875, 0.625, 0.2252], ["In", 0.004, 0.25, 0.1802], ["In", 0.246, 0.0, 0.1802], ["In", 0.004, 0.75, 0.1802], ["In", 0.246, 0.5, 0.1802], ["In", 0.504, 0.25, 0.1802], ["In", 0.746, 0.0, 0.1802], ["In", 0.504, 0.75, 0.1802], ["In", 0.746, 0.5, 0.1802], ["P", 0.125, 0.125, 0.1351], ["As", 0.375, 0.375, 0.1351], ["P", 0.125, 0.625, 0.1351], ["As", 0.375, 0.875, 0.1351], ["P", 0.625, 0.125, 0.1351], ["As", 0.875, 0.375, 0.1351], ["P", 0.625, 0.625, 0.1351], ["As", 0.875, 0.875, 0.1351], ["In", 0.0041, 0.001, 0.0912], ["In", 0.2494, 0.2459, 0.0881], ["In", 0.0109, 0.4961, 0.0895], ["In", 0.253, 0.7411, 0.0886], ["In", 0.511, 0.9933, 0.0882], ["In", 0.753, 0.241, 0.0927], ["In", 0.4936, 0.5086, 0.0885], ["In", 0.7453, 0.7511, 0.0893], ["P", 0.1379, 0.3836, 0.0412], ["As", 0.378, 0.112, 0.0431], ["P", 0.1273, 0.875, 0.0482], ["As", 0.374, 0.6282, 0.0357], ["P", 0.6228, 0.3642, 0.0535], ["As", 0.8773, 0.1234, 0.0422], ["P", 0.6305, 0.8695, 0.0386], ["As", 0.8887, 0.6339, 0.0455], ["In", 0.0385, 0.2313, 0.0039], ["In", 0.2406, 0.9899, 0.9992], ["In", 0.0022, 0.7768, 0.9993], ["In", 0.2744, 0.479, 0.9847], ["In", 0.4924, 0.2671, 0.005], ["In", 0.7755, 0.9732, 0.9956], ["In", 0.5258, 0.7373, 0.9872], ["In", 0.7372, 0.5044, 0.0183], ["N", 0.338, 0.2893, 0.7834], ["O", 0.004, 0.4965, 0.8645], ["O", 0.9655, 0.2269, 0.9462], ["O", 0.7711, 0.4359, 0.8036], ["O", 0.6005, 0.0258, 0.6862], ["La", 0.2801, 0.7609, 0.802], ["La", 0.4572, 0.4997, 0.8547], ["N", 0.8664, 0.3264, 0.7282], ["O", 0.6892, 0.4648, 0.8803], ["Hf", 0.6996, 0.3301, 0.8455], ["O", 0.5394, 0.6881, 0.5659], ["O", 0.8276, 0.6326, 0.9121], ["O", 0.2205, 0.2126, 0.5966], ["La", 0.9804, 0.5297, 0.9338], ["O", 0.4133, 0.7791, 0.9411], ["O", 0.9161, 0.8164, 0.6023], ["Hf", 0.9576, 0.8522, 0.7359], ["O", 0.6873, 0.2246, 0.8946], ["La", 0.4902, 0.8907, 0.6337], ["O", 0.1147, 0.3002, 0.8397], ["O", 0.3216, 0.2533, 0.6769], ["N", 0.9831, 0.0054, 0.8485], ["O", 0.3808, 0.4199, 0.7221], ["La", 0.281, 0.2524, 0.9293], ["N", 0.1864, 0.4772, 0.9259], ["La", 0.0479, 0.0427, 0.9207], ["O", 0.2094, 0.9193, 0.9428], ["La", 0.5439, 0.6822, 0.7268], ["La", 0.9717, 0.13, 0.7171], ["La", 0.9652, 0.3538, 0.7967], ["La", 0.3473, 0.9717, 0.8844], ["O", 0.0624, 0.6449, 0.5945], ["Hf", 0.2443, 0.2874, 0.7313], ["O", 0.4759, 0.2069, 0.543], ["O", 0.6283, 0.4012, 0.7277], ["Hf", 0.1703, 0.4441, 0.865], ["Hf", 0.2882, 0.499, 0.7741], ["O", 0.3271, 0.3452, 0.8681], ["O", 0.7035, 0.6308, 0.7533], ["O", 0.1363, 0.8808, 0.6347], ["N", 0.1443, 0.7395, 0.5156], ["O", 0.8164, 0.2229, 0.8262], ["O", 0.7442, 0.2821, 0.5743], ["O", 0.3751, 0.7322, 0.635], ["O", 0.2912, 0.5976, 0.5722], ["Hf", 0.5002, 0.3486, 0.7648], ["O", 0.789, 0.4491, 0.9601], ["O", 0.1761, 0.8383, 0.8592], ["O", 0.955, 0.4283, 0.6139], ["La", 0.2194, 0.8027, 0.5812], ["O", 0.5176, 0.5348, 0.6567], ["O", 0.3532, 0.6671, 0.4988], ["O", 0.4009, 0.7795, 0.8574], ["La", 0.3563, 0.0466, 0.5228], ["N", 0.6128, 0.8676, 0.7521], ["O", 0.8801, 0.3695, 0.4751], ["O", 0.0341, 0.5447, 0.5016], ["La", 0.2375, 0.7272, 0.9185], ["O", 0.5418, 0.4747, 0.5751], ["Hf", 0.4355, 0.38, 0.667], ["La", 0.1475, 0.4859, 0.618], ["O", 0.3534, 0.9724, 0.6739], ["La", 0.4542, 0.0103, 0.74], ["Hf", 0.0726, 0.5678, 0.7343], ["Hf", 0.6502, 0.5698, 0.5352], ["N", 0.2203, 0.1994, 0.5128], ["O", 0.528, 0.606, 0.9037], ["Hf", 0.1164, 0.1436, 0.5589], ["N", 0.143, 0.4142, 0.7533], ["La", 0.6858, 0.21, 0.6997], ["La", 0.7797, 0.2517, 0.9548], ["O", 0.6431, 0.4183, 0.5067], ["O", 0.8395, 0.0466, 0.6547], ["La", 0.2168, 0.8167, 0.6986], ["Hf", 0.6286, 0.2705, 0.5325], ["Hf", 0.9403, 0.3703, 0.6735], ["N", 0.0464, 0.9557, 0.6998], ["O", 0.1517, 0.4297, 0.5525], ["O", 0.1948, 0.103, 0.8855], ["O", 0.4625, 0.5218, 0.7845], ["O", 0.7601, 0.0447, 0.5702], ["Hf", 0.5907, 0.0995, 0.9152], ["Hf", 0.9673, 0.9318, 0.6424], ["La", 0.6955, 0.43, 0.6244], ["Hf", 0.7097, 0.9121, 0.7037], ["N", 0.8331, 0.9843, 0.7531], ["O", 0.6154, 0.7963, 0.6726], ["Hf", 0.7217, 0.8488, 0.7991], ["La", 0.9306, 0.4062, 0.5444], ["N", 0.6913, 0.1625, 0.492], ["La", 0.9166, 0.6566, 0.6459], ["Hf", 0.2036, 0.5721, 0.5197], ["O", 0.9341, 0.5473, 0.7675], ["Hf", 0.7737, 0.4794, 0.7406], ["O", 0.1934, 0.9963, 0.555], ["O", 0.0993, 0.8449, 0.7761], ["O", 0.3671, 0.8365, 0.7458], ["N", 0.2619, 0.5559, 0.8326], ["N", 0.8558, 0.9085, 0.489], ["La", 0.2064, 0.1021, 0.6566], ["La", 0.158, 0.1236, 0.8146], ["Hf", 0.4076, 0.221, 0.8387], ["O", 0.6155, 0.5836, 0.9855], ["La", 0.9483, 0.7324, 0.5373], ["O", 0.0158, 0.0727, 0.6105], ["La", 0.837, 0.6111, 0.8358], ["O", 0.9907, 0.1589, 0.7837], ["O", 0.0805, 0.6838, 0.9565], ["O", 0.855, 0.8276, 0.6852], ["O", 0.8212, 0.2679, 0.6471], ["Hf", 0.7308, 0.0083, 0.5136], ["N", 0.3892, 0.3577, 0.9698], ["O", 0.5387, 0.1947, 0.7444], ["N", 0.6762, 0.751, 0.848], ["O", 0.9603, 0.2133, 0.5569], ["O", 0.8834, 0.789, 0.7938], ["N", 0.5981, 0.903, 0.4992], ["O", 0.9463, 0.7597, 0.8707], ["O", 0.776, 0.6725, 0.5111], ["O", 0.9119, 0.8919, 0.9663], ["La", 0.3343, 0.338, 0.5556], ["Hf", 0.4762, 0.7803, 0.5179], ["La", 0.7979, 0.8533, 0.902], ["O", 0.188, 0.1344, 0.736], ["O", 0.5694, 0.6521, 0.4858], ["O", 0.0458, 0.5105, 0.6791], ["O", 0.5678, 0.2948, 0.6519], ["O", 0.7405, 0.9761, 0.8363], ["N", 0.5437, 0.3159, 0.8246], ["Hf", 0.8533, 0.1517, 0.6019], ["O", 0.3591, 0.0629, 0.8188], ["O", 0.8108, 0.5093, 0.6793], ["Hf", 0.862, 0.0701, 0.8108], ["O", 0.4083, 0.8813, 0.5623], ["O", 0.5525, 0.941, 0.8988], ["Hf", 0.4388, 0.5911, 0.6057], ["O", 0.0691, 0.2635, 0.6759], ["O", 0.1572, 0.1307, 0.9762], ["Hf", 0.6819, 0.574, 0.9286], ["O", 0.7758, 0.5436, 0.5744], ["O", 0.5984, 0.1655, 0.9703], ["O", 0.3477, 0.4387, 0.6209], ["O", 0.3133, 0.4448, 0.4891], ["Hf", 0.5425, 0.7724, 0.8883], ["O", 0.7549, 0.0366, 0.9376], ["N", 0.2301, 0.6347, 0.7456], ["O", 0.6551, 0.7555, 0.9378], ["N", 0.4364, 0.1486, 0.8965], ["O", 0.0317, 0.7168, 0.7056], ["Hf", 0.0258, 0.8505, 0.8324], ["O", 0.375, 0.8879, 0.4775]]}, "definitions": "The barrier for holes is the channel's valence edge less the insulator's, and that for electrons is the insulator's conduction edge less the channel's. By our own rule, the glass's valence edge passes over one filled level for every 20 anions, which in oxides usually puts it 0.2 to 0.7 eV under the highest, and with nitrogen can put it further. Its conduction edge passes over up to as many empty levels that are spread over fewer than ten atoms.", "run_times": ["r²SCAN and HSE06 on the channel's crystal in our DFT code (8 atoms): 118 s on 16 vCPUs (AMD EPYC).", "melt, quench and vibrations of the glass with PET-MAD, 6 runs (98 atoms): 749 to 2,158 s each on 4 vCPUs (AMD EPYC, Intel Xeon).", "r²SCAN relaxation of the glass in our DFT code, 6 runs (98 atoms): 384 to 1,051 s each on 16 vCPUs (AMD EPYC, Intel Xeon).", "levels of the glass in our DFT code, once with HSE06 and twice with dielectric-dependent PBE0, 6 runs (98 atoms): 467 to 2,624 s each on 16 vCPUs (AMD EPYC, Intel Xeon).", "melt and quench of the insulator on the channel with PET-MAD, 10 runs (239 atoms): 798 to 1,563 s each on 16 vCPUs (AMD EPYC, Intel Xeon).", "r²SCAN relaxation of the stack in our DFT code, 10 runs (239 atoms): 393 to 799 s each on 16 vCPUs (AMD EPYC, Intel Xeon)."]}